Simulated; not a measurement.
{"material": "amorphous SiO₂/largely crystalline HfO₂ with an oxide layer of 50% Gd and 50% Yb", "family": "dipole layers between amorphous silica and largely crystalline hafnia", "design": {"dopant": "Gd", "codopant": "Yb", "share": 50}, "added_cations_1e14_per_cm2": {"Gd": 3.63, "Yb": 3.63}, "method": "Learned potentials made this structure. NEP89 quenched the two films, and PET-MAD relaxed them, and then, with every mass set to 25 u, melted the middle of the stack at 5000 K, held it at 3200 K for 4.5 ps, cooled it to 1400 K in 9 ps and then to 100 K, and relaxed it. r²SCAN in VASP at 420 eV (PAW, Γ point, dipole correction) then relaxed it for up to 12 steps, towards 0.12 eV/Å. Atoms tagged 0 stayed where the potentials put them, and those tagged 2 moved as one body. A threshold shift is the vacuum step of a blank, which is the same stack with a layer of HfO₂, less this stack's. The learned potential is poor for open 4f shells, so it melted Y in place of Gd, and only the DFT relaxation tells the two apart. There Gd is trivalent, with its 4f electrons held in the core, so their levels are left out of the gap. The learned potential is poor for open 4f shells, so it melted Lu in place of Yb, and only the DFT relaxation tells the two apart. There Yb is trivalent, with its 4f electrons held in the core, so their levels are left out of the gap. Our DFT code has no PAW file of Eu, Gd or Yb with 4f in the core, so VASP calculated these cells. The undoped ones are our DFT code's.", "check_against_measurements": "This method missed its check: for six elements, differences between mean shifts were 0.32 V off, where 0.25 was allowed and predicting no change gives 0.44. That supports a large change's direction, and not its size. The other quantities are unchecked. Measured with Gd alone, in other stacks: about −0.35 V from a cap of unknown dose, though +0.11 V without the gate's silicon overlayer (Caraveo-Frescas et al., Applied Physics Letters, 2012). No measured shift was compared for Yb.", "limits": "There is no silicon channel, gate metal or fixed charge, and the layer was put at the interface by hand. The potentials have no explicit long-range electrostatics. PET-MAD's energies favour large dipoles more than r²SCAN's do, so it probably exaggerates differences between layers. The slab's free faces can set its gap. The melt's height is fixed by an assumed volume for each oxide, which the added thickness mostly repeats.", "note": "This is one small glass. Its step scatters from glass to glass by 0.6 to 1.2 V, depending on the layer, so only the mean of many is a prediction. A state's shares are of its weight inside VASP's PAW spheres, and another division would give other shares.", "zero_of_the_shifts": "The blank only adds HfO₂ to HfO₂, which should shift nothing, yet its vacuum step lies 0.26 ± 0.05 V from that of the stack with no layer, for an unknown cause. So the zero of these shifts is unsure by about that much, and those from the blank were mostly more negative than the measured ones.", "threshold_shift_of_all_cells_V": {"mean": -0.424, "standard_error": 0.083, "cells": 128, "mean_from_the_stack_with_no_layer": -0.159}, "r2SCAN": {"vacuum_step_hafnia_less_silica_eV": -1.724, "slab_gap_eV": 3.704, "highest_filled_state_shares": {"Si": 0.0, "O": 0.92, "Hf": 0.04, "Yb": 0.04, "Gd": 0.01}, "lowest_empty_state_shares": {"Si": 0.0, "O": 0.15, "Hf": 0.82, "Yb": 0.0, "Gd": 0.03}, "threshold_shift_V": -0.298, "largest_force_left_eV_per_angstrom": 0.184, "dopants": {"Gd": {"effective_coordination_number": 5.01, "oxygen_bond_angstrom": 2.293, "share_of_its_oxygens_on_Si": 0.53, "share_of_its_oxygens_on_Hf": 0.47}, "Yb": {"effective_coordination_number": 5.27, "oxygen_bond_angstrom": 2.211, "share_of_its_oxygens_on_Si": 0.47, "share_of_its_oxygens_on_Hf": 0.41}}, "Si_O_Si_bridges": 41, "oxygens_on_one_Si": 14, "O_O_bonds": 0}, "structure_from_the_learned_potentials": {"cell_angstrom": [10.5, 10.5, 29.0], "elements": "Si O O Si O O Si O O O O O O O O O O O Si Si O Si O O O O Si Si O O Si O O Si Si O Si O Si Si O O O O Si Si O O O O O O O Si Si O O O Si Si Si O O Si O O O Si O O O Si O Hf Hf O Hf O O O Hf O O Hf O O O O O O Hf Hf Hf O O O O Hf O Hf Hf O O Hf Hf O O Hf O Hf Hf O Hf O Hf O Hf O O O O O Hf O O Hf O O O Hf O O O O O O O O O O O Hf O Hf O Yb Yb O O O Gd Gd O Gd O Gd Yb O O O O O O Yb", "tags": "11011001011100100110111101100100010001010000011110010010001101101000101011122212211221222112121122221112122112222112111122112212112121122122111211111111111111111111", "positions_angstrom": [[1.314, 0.449, 11.467], [3.221, 6.636, 9.76], [6.627, 9.704, 5.334], [6.408, 9.336, 16.062], [9.554, 6.454, 11.056], [6.718, 4.893, 7.528], [4.509, 2.993, 8.241], [5.875, 2.95, 9.121], [7.6, 8.615, 7.626], [10.446, 0.992, 12.253], [0.099, 3.733, 16.568], [6.458, 9.147, 10.291], [5.556, 5.339, 5.19], [1.045, 4.351, 5.851], [4.096, 9.942, 9.867], [8.348, 3.036, 8.191], [1.243, 9.675, 5.465], [7.696, 4.548, 10.129], [2.95, 6.866, 11.37], [0.204, 8.68, 6.241], [3.751, 7.671, 16.645], [4.966, 9.29, 11.084], [2.389, 0.049, 12.548], [0.883, 9.725, 10.438], [4.457, 6.346, 7.31], [9.161, 9.343, 17.439], [5.06, 6.734, 16.492], [7.862, 9.688, 6.41], [9.864, 2.401, 6.154], [4.046, 8.081, 11.672], [4.021, 10.445, 8.35], [7.293, 3.114, 5.743], [2.915, 6.08, 5.217], [0.476, 2.168, 9.429], [3.371, 5.82, 8.373], [4.822, 3.277, 6.661], [7.117, 3.914, 8.771], [8.925, 9.326, 9.733], [1.555, 5.878, 6.107], [7.996, 6.0, 10.84], [3.652, 4.265, 8.79], [3.831, 10.454, 5.23], [1.917, 5.953, 7.688], [3.85, 1.557, 8.44], [6.113, 4.17, 6.189], [9.529, 2.317, 11.96], [7.503, 6.98, 9.637], [3.293, 5.612, 12.28], [5.428, 3.428, 13.964], [1.891, 1.73, 6.083], [5.171, 9.845, 7.369], [1.686, 1.667, 10.41], [8.015, 0.734, 6.899], [0.844, 2.901, 6.587], [10.326, 7.307, 12.213], [9.223, 9.119, 5.733], [2.683, 10.059, 7.515], [0.941, 3.118, 8.201], [10.393, 9.791, 9.163], [7.584, 8.527, 9.254], [2.395, 0.167, 6.028], [1.407, 7.375, 11.755], [9.503, 8.722, 12.634], [8.362, 2.306, 6.72], [10.325, 0.849, 8.715], [4.749, 7.971, 5.311], [0.517, 7.113, 5.849], [4.431, 6.442, 5.696], [7.639, 9.571, 14.962], [0.293, 8.938, 7.848], [9.889, 2.806, 10.444], [5.069, 9.499, 5.77], [1.384, 8.635, 15.137], [9.525, 3.651, 18.286], [6.431, 5.808, 19.653], [3.782, 9.124, 21.99], [4.899, 7.376, 22.279], [6.264, 0.373, 23.751], [7.657, 4.199, 19.234], [3.78, 5.63, 21.991], [4.897, 0.375, 22.276], [2.596, 0.754, 15.992], [5.375, 5.651, 17.807], [7.563, 9.118, 23.38], [3.782, 2.127, 21.989], [7.682, 7.398, 19.142], [9.032, 5.622, 21.991], [6.308, 2.119, 21.793], [8.707, 0.369, 23.802], [2.436, 5.55, 17.968], [1.796, 7.069, 16.423], [2.314, 9.123, 23.384], [1.386, 5.68, 19.73], [3.458, 3.877, 23.803], [1.682, 3.2, 14.37], [2.442, 3.923, 19.986], [8.707, 3.867, 23.8], [4.896, 3.878, 22.277], [8.712, 7.371, 23.808], [7.559, 2.118, 23.377], [1.637, 8.88, 19.848], [8.142, 2.058, 18.088], [0.259, 1.795, 18.085], [2.311, 2.125, 23.379], [3.774, 4.058, 18.405], [1.015, 3.875, 23.753], [9.033, 9.118, 21.99], [9.569, 7.484, 18.246], [10.407, 3.491, 20.076], [10.151, 7.37, 22.282], [10.147, 3.87, 22.277], [1.062, 9.114, 21.8], [7.562, 5.62, 23.38], [5.236, 0.393, 19.966], [6.451, 9.217, 19.666], [3.463, 7.377, 23.81], [9.271, 0.435, 18.559], [2.581, 7.231, 20.155], [2.801, 2.296, 18.194], [2.566, 0.096, 19.375], [6.31, 9.117, 21.796], [6.27, 7.371, 23.753], [6.602, 2.228, 19.529], [5.427, 2.432, 17.921], [6.265, 3.874, 23.751], [2.311, 5.626, 23.383], [10.042, 6.879, 16.351], [1.058, 2.119, 21.795], [6.325, 9.825, 17.685], [1.489, 1.936, 19.724], [6.309, 5.62, 21.795], [0.045, 0.27, 20.142], [1.06, 5.619, 21.797], [6.357, 7.702, 16.292], [10.15, 5.558, 18.593], [3.457, 0.376, 23.801], [9.031, 2.118, 21.987], [5.33, 7.498, 20.137], [1.02, 7.37, 23.758], [1.016, 0.375, 23.752], [5.203, 3.98, 20.047], [1.852, 2.606, 16.204], [7.946, 4.221, 15.082], [10.147, 0.369, 22.278], [9.578, 3.604, 12.918], [9.751, 8.398, 14.902], [3.437, 4.582, 14.077], [3.602, 3.66, 16.316], [5.499, 10.055, 12.399], [10.131, 6.607, 13.673], [6.016, 3.802, 15.94], [7.656, 10.122, 12.616], [4.99, 5.716, 15.269], [4.126, 0.519, 17.693], [10.404, 7.524, 20.184], [3.111, 9.846, 14.403], [7.297, 3.928, 13.086], [7.988, 1.768, 12.21], [1.042, 8.222, 18.056], [5.03, 10.057, 15.591], [7.251, 5.867, 12.239], [1.854, 5.71, 15.072], [7.776, 0.291, 19.894], [10.339, 4.678, 14.646]]}, "structure_after_r2SCAN": {"cell_angstrom": [10.5, 10.5, 29.0], "elements": "Si O O Si O O Si O O O O O O O O O O O Si Si O Si O O O O Si Si O O Si O O Si Si O Si O Si Si O O O O Si Si O O O O O O O Si Si O O O Si Si Si O O Si O O O Si O O O Si O Hf Hf O Hf O O O Hf O O Hf O O O O O O Hf Hf Hf O O O O Hf O Hf Hf O O Hf Hf O O Hf O Hf Hf O Hf O Hf O Hf O O O O O Hf O O Hf O O O Hf O O O O O O O O O O O Hf O Hf O Yb Yb O O O Gd Gd O Gd O Gd Yb O O O O O O Yb", "tags": "11011001011100100110111101100100010001010000011110010010001101101000101011122212211221222112121122221112122112222112111122112212112121122122111211111111111111111111", "positions_angstrom": [[1.482, 0.391, 11.371], [3.373, 6.724, 9.691], [6.627, 9.704, 5.334], [6.82, 9.242, 15.788], [9.742, 6.41, 10.843], [6.718, 4.893, 7.528], [4.509, 2.993, 8.241], [5.876, 2.954, 9.122], [7.6, 8.615, 7.626], [10.647, 0.917, 12.215], [0.527, 3.653, 16.314], [6.515, 9.115, 10.295], [5.556, 5.339, 5.19], [1.045, 4.351, 5.851], [4.147, 9.906, 9.852], [8.348, 3.036, 8.191], [1.243, 9.675, 5.465], [7.721, 4.545, 10.135], [3.119, 6.816, 11.302], [0.204, 8.68, 6.241], [4.159, 7.613, 16.302], [5.027, 9.286, 11.072], [2.628, -0.02, 12.352], [0.974, 9.68, 10.368], [4.457, 6.346, 7.31], [9.664, 9.223, 17.09], [5.454, 6.649, 16.158], [7.862, 9.688, 6.41], [9.864, 2.401, 6.154], [4.164, 8.055, 11.711], [4.021, 10.445, 8.35], [7.293, 3.114, 5.743], [2.915, 6.08, 5.217], [0.55, 2.128, 9.394], [3.371, 5.82, 8.373], [4.822, 3.277, 6.661], [7.117, 3.914, 8.771], [8.945, 9.367, 9.746], [1.555, 5.878, 6.107], [8.156, 6.019, 10.74], [3.652, 4.265, 8.79], [3.831, 10.454, 5.23], [1.917, 5.953, 7.688], [3.85, 1.557, 8.44], [6.113, 4.17, 6.189], [9.729, 2.235, 11.925], [7.612, 6.976, 9.559], [3.519, 5.495, 12.071], [5.824, 3.324, 13.743], [1.891, 1.73, 6.083], [5.171, 9.845, 7.369], [1.792, 1.623, 10.321], [8.015, 0.734, 6.899], [0.844, 2.901, 6.587], [10.51, 7.234, 12.029], [9.223, 9.119, 5.733], [2.683, 10.059, 7.515], [0.941, 3.118, 8.201], [10.427, 9.787, 9.152], [7.628, 8.533, 9.236], [2.395, 0.167, 6.028], [1.586, 7.304, 11.617], [9.736, 8.648, 12.462], [8.362, 2.306, 6.72], [10.371, 0.83, 8.679], [4.749, 7.971, 5.311], [0.517, 7.113, 5.849], [4.431, 6.442, 5.696], [8.035, 9.521, 14.706], [0.293, 8.938, 7.848], [9.97, 2.745, 10.405], [5.069, 9.499, 5.77], [1.752, 8.512, 14.833], [9.975, 3.563, 17.997], [6.896, 5.697, 19.296], [4.335, 9.023, 21.635], [5.452, 7.275, 21.924], [6.817, 0.272, 23.396], [8.126, 4.17, 18.804], [4.333, 5.528, 21.635], [5.45, 0.274, 21.921], [2.994, 0.634, 15.711], [5.785, 5.581, 17.484], [8.116, 9.017, 23.024], [4.335, 2.026, 21.633], [8.155, 7.296, 18.786], [9.585, 5.521, 21.635], [6.861, 2.018, 21.437], [9.26, 0.268, 23.446], [2.912, 5.467, 17.63], [2.216, 6.976, 16.078], [2.867, 9.022, 23.028], [1.903, 5.63, 19.375], [4.011, 3.776, 23.447], [2.036, 3.062, 14.117], [2.92, 3.856, 19.653], [9.26, 3.766, 23.445], [5.45, 3.776, 21.921], [9.265, 7.27, 23.452], [8.112, 2.017, 23.022], [2.124, 8.793, 19.494], [8.617, 1.932, 17.862], [0.736, 1.666, 17.732], [2.864, 2.024, 23.023], [4.21, 3.963, 18.079], [1.568, 3.774, 23.397], [9.587, 9.017, 21.635], [10.051, 7.358, 17.943], [10.888, 3.341, 19.748], [10.704, 7.269, 21.927], [10.7, 3.769, 21.922], [1.616, 9.013, 21.444], [8.115, 5.518, 23.024], [5.795, 0.326, 19.657], [6.986, 9.081, 19.336], [4.016, 7.276, 23.454], [9.769, 0.312, 18.223], [3.097, 7.17, 19.806], [3.246, 2.203, 17.89], [3.066, -0.004, 19.064], [6.863, 9.016, 21.44], [6.823, 7.27, 23.398], [7.048, 2.084, 19.209], [5.878, 2.324, 17.627], [6.818, 3.772, 23.396], [2.864, 5.524, 23.027], [10.493, 6.741, 16.076], [1.611, 2.018, 21.439], [6.808, 9.709, 17.394], [1.956, 1.829, 19.378], [6.862, 5.519, 21.439], [0.559, 0.162, 19.795], [1.613, 5.518, 21.442], [6.758, 7.605, 15.939], [10.629, 5.456, 18.334], [4.011, 0.275, 23.446], [9.584, 2.017, 21.632], [5.846, 7.392, 19.817], [1.573, 7.269, 23.402], [1.569, 0.274, 23.397], [5.707, 3.87, 19.718], [2.234, 2.469, 15.933], [8.338, 4.237, 14.892], [10.701, 0.268, 21.922], [9.865, 3.547, 12.82], [10.108, 8.331, 14.689], [3.806, 4.391, 13.823], [3.977, 3.538, 16.018], [5.576, 10.042, 12.388], [10.354, 6.513, 13.471], [6.442, 3.717, 15.739], [7.846, 10.05, 12.42], [5.338, 5.608, 14.963], [4.579, 0.427, 17.365], [10.915, 7.441, 19.856], [3.559, 9.7, 14.108], [7.633, 3.993, 12.901], [8.191, 1.718, 12.173], [1.512, 8.088, 17.738], [5.466, 10.001, 15.342], [7.502, 5.998, 12.185], [2.249, 5.604, 14.759], [8.334, 0.069, 19.578], [10.73, 4.644, 14.45]]}, "run_times": ["melt and quench of 2 cells with the learned potential PET-MAD, 64 runs (164 atoms): 2,868 to 4,470 s each on 4 vCPUs (AMD EPYC, Intel Xeon).", "r²SCAN relaxation in VASP, 128 runs (164 atoms): 917 to 5,126 s each on 16 vCPUs (AMD EPYC, Intel Xeon).", "HSE06 single point in VASP, 4 runs (164 atoms): 1,371 to 2,022 s each on 16 vCPUs (AMD EPYC, Intel Xeon)."]}